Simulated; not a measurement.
{"formula": "MgCrTi(PO4)3", "space_group": "R3c", "property": "infrared spectrum", "method": {"name": "r²SCAN+U (U = 1 eV on Cr and 1.4 eV on Ti), from the harmonic vibrations at Γ and the Born charges, with those charges from Berry phases, and with the electronic permittivity in HSE06", "program": "dft", "known_error": "In our tests of r²SCAN on 200 measured infrared and Raman lines of 41 crystals, half of the frequencies were within 1.6% and nine in ten within 7%, soft ones worst, but no intensity was compared with a measurement; none of those tests was on a magnet."}, "notes": ["In our tests HSE06's electronic permittivity was 5% below the measured one in MnO, and 7 to 25% below PBEsol+U's in four oxides.", "By symmetry, the optical modes are 17A1 + 35E, seen in both Raman and infrared spectra; and 18A2, seen in neither.", "Only a few kinds of bond are examined in naming a mode's motion, so it may also stretch others.", "The lines are at their harmonic, transverse frequencies. Stability away from Γ wasn't calculated. Intensities are areas, averaged over directions and for a mole of the formula as it's written. A relative one has the largest as 100, and is null where symmetry forbids the line. Brackets give the direction of the field that is absorbed. Only the main shares of the kinetic energy are given.", "The remaining notes are on the crystal's structure and ground state.", "In our tests on oxides, the gap in r²SCAN with a U missed measured ones by 0.5 eV on average, and was about as often too wide as too narrow.", "r²SCAN+U can choose the wrong magnetic order, or give one to a crystal that really has none."], "caution": "The crystal's structure or ground state is in some doubt; see the notes after the results.", "values": {"infrared_active_lines": 52, "strongest_line_cm-1": 929, "its_intensity_km_per_mol": 3981, "total_intensity_km_per_mol": 20600, "highest_polar_longitudinal_frequency_cm-1": 1286, "lines": [{"frequency_cm-1": 103, "symmetry": "E (⊥ c)", "relative_intensity": 0, "raman_active": true, "kinetic_energy": "O 85%", "motion": "turns PO₄ groups"}, {"frequency_cm-1": 107, "symmetry": "E (⊥ c)", "relative_intensity": 0, "raman_active": true, "kinetic_energy": "O 84%"}, {"frequency_cm-1": 108, "symmetry": "A2", "relative_intensity": null, "raman_active": false, "kinetic_energy": "O 98%", "motion": "turns PO₄ groups"}, {"frequency_cm-1": 142, "symmetry": "A2", "relative_intensity": null, "raman_active": false, "kinetic_energy": "O 79%", "motion": "turns PO₄ groups"}, {"frequency_cm-1": 153, "symmetry": "A1 (∥ c)", "relative_intensity": 0, "raman_active": true, "kinetic_energy": "O 100%", "motion": "turns PO₄ groups"}, {"frequency_cm-1": 161, "symmetry": "E (⊥ c)", "relative_intensity": 2, "raman_active": true, "kinetic_energy": "O 53%, Ti 20%, P 19%"}, {"frequency_cm-1": 180, "symmetry": "E (⊥ c)", "relative_intensity": 0, "raman_active": true, "kinetic_energy": "O 40%, Mg 20%, P 16%"}, {"frequency_cm-1": 183, "symmetry": "A2", "relative_intensity": null, "raman_active": false, "kinetic_energy": "O 70%, P 20%", "motion": "shifts PO₄ groups"}, {"frequency_cm-1": 189, "symmetry": "E (⊥ c)", "relative_intensity": 3, "raman_active": true, "kinetic_energy": "Mg 48%, O 42%"}, {"frequency_cm-1": 193, "symmetry": "A1 (∥ c)", "relative_intensity": 0, "raman_active": true, "kinetic_energy": "O 64%, P 15%"}, {"frequency_cm-1": 197, "symmetry": "A1 (∥ c)", "relative_intensity": 0, "raman_active": true, "kinetic_energy": "O 71%, P 23%", "motion": "shifts PO₄ groups"}, {"frequency_cm-1": 200, "symmetry": "E (⊥ c)", "relative_intensity": 0, "raman_active": true, "kinetic_energy": "Mg 70%"}, {"frequency_cm-1": 220, "symmetry": "E (⊥ c)", "relative_intensity": 1, "raman_active": true, "kinetic_energy": "O 60%, Cr 20%"}, {"frequency_cm-1": 228, "symmetry": "A2", "relative_intensity": null, "raman_active": false, "kinetic_energy": "O 58%"}, {"frequency_cm-1": 229, "symmetry": "E (⊥ c)", "relative_intensity": 1, "raman_active": true, "kinetic_energy": "O 73%, P 20%"}, {"frequency_cm-1": 250, "symmetry": "E (⊥ c)", "relative_intensity": 2, "raman_active": true, "kinetic_energy": "O 79%"}, {"frequency_cm-1": 251, "symmetry": "A1 (∥ c)", "relative_intensity": 9, "raman_active": true, "kinetic_energy": "O 66%, Ti 17%"}, {"frequency_cm-1": 260, "symmetry": "A1 (∥ c)", "relative_intensity": 0, "raman_active": true, "kinetic_energy": "O 88%", "motion": "turns PO₄ groups"}, {"frequency_cm-1": 261, "symmetry": "E (⊥ c)", "relative_intensity": 2, "raman_active": true, "kinetic_energy": "O 53%, Mg 30%"}, {"frequency_cm-1": 270, "symmetry": "A2", "relative_intensity": null, "raman_active": false, "kinetic_energy": "O 74%, P 25%", "motion": "shifts PO₄ groups"}, {"frequency_cm-1": 273, "symmetry": "E (⊥ c)", "relative_intensity": 0, "raman_active": true, "kinetic_energy": "O 89%", "motion": "turns PO₄ groups"}, {"frequency_cm-1": 280, "symmetry": "E (⊥ c)", "relative_intensity": 1, "raman_active": true, "kinetic_energy": "O 79%"}, {"frequency_cm-1": 293, "symmetry": "E (⊥ c)", "relative_intensity": 11, "raman_active": true, "kinetic_energy": "O 75%"}, {"frequency_cm-1": 299, "symmetry": "A2", "relative_intensity": null, "raman_active": false, "kinetic_energy": "Ti 39%, Cr 29%, O 25%"}, {"frequency_cm-1": 311, "symmetry": "A2", "relative_intensity": null, "raman_active": false, "kinetic_energy": "O 51%, Mg 30%"}, {"frequency_cm-1": 323, "symmetry": "A1 (∥ c)", "relative_intensity": 4, "raman_active": true, "kinetic_energy": "O 58%, Ti 27%"}, {"frequency_cm-1": 346, "symmetry": "E (⊥ c)", "relative_intensity": 25, "raman_active": true, "kinetic_energy": "O 65%, Cr 16%"}, {"frequency_cm-1": 351, "symmetry": "A1 (∥ c)", "relative_intensity": 9, "raman_active": true, "kinetic_energy": "Mg 74%, O 20%"}, {"frequency_cm-1": 355, "symmetry": "E (⊥ c)", "relative_intensity": 4, "raman_active": true, "kinetic_energy": "O 68%, Cr 16%"}, {"frequency_cm-1": 371, "symmetry": "E (⊥ c)", "relative_intensity": 28, "raman_active": true, "kinetic_energy": "O 72%", "motion": "bends PO₄ groups"}, {"frequency_cm-1": 384, "symmetry": "E (⊥ c)", "relative_intensity": 17, "raman_active": true, "kinetic_energy": "O 67%, Ti 25%"}, {"frequency_cm-1": 386, "symmetry": "A2", "relative_intensity": null, "raman_active": false, "kinetic_energy": "O 78%, P 20%"}, {"frequency_cm-1": 387, "symmetry": "A1 (∥ c)", "relative_intensity": 31, "raman_active": true, "kinetic_energy": "O 46%, Cr 33%"}, {"frequency_cm-1": 395, "symmetry": "E (⊥ c)", "relative_intensity": 24, "raman_active": true, "kinetic_energy": "O 66%, Cr 29%"}, {"frequency_cm-1": 426, "symmetry": "A2", "relative_intensity": null, "raman_active": false, "kinetic_energy": "Mg 41%, O 26%, Ti 20%"}, {"frequency_cm-1": 438, "symmetry": "A2", "relative_intensity": null, "raman_active": false, "kinetic_energy": "O 91%", "motion": "bends PO₄ groups"}, {"frequency_cm-1": 445, "symmetry": "A1 (∥ c)", "relative_intensity": 2, "raman_active": true, "kinetic_energy": "O 95%", "motion": "bends PO₄ groups"}, {"frequency_cm-1": 454, "symmetry": "E (⊥ c)", "relative_intensity": 0, "raman_active": true, "kinetic_energy": "O 75%", "motion": "bends PO₄ groups"}, {"frequency_cm-1": 458, "symmetry": "E (⊥ c)", "relative_intensity": 0, "raman_active": true, "kinetic_energy": "O 95%", "motion": "bends PO₄ groups"}, {"frequency_cm-1": 467, "symmetry": "E (⊥ c)", "relative_intensity": 0, "raman_active": true, "kinetic_energy": "O 96%", "motion": "bends PO₄ groups"}, {"frequency_cm-1": 484, "symmetry": "A1 (∥ c)", "relative_intensity": 0, "raman_active": true, "kinetic_energy": "O 87%", "motion": "bends PO₄ groups"}, {"frequency_cm-1": 491, "symmetry": "A2", "relative_intensity": null, "raman_active": false, "kinetic_energy": "O 72%, Cr 16%", "motion": "bends PO₄ groups"}, {"frequency_cm-1": 536, "symmetry": "E (⊥ c)", "relative_intensity": 0, "raman_active": true, "kinetic_energy": "O 62%, P 35%", "motion": "bends PO₄ groups"}, {"frequency_cm-1": 540, "symmetry": "E (⊥ c)", "relative_intensity": 0, "raman_active": true, "kinetic_energy": "O 60%, P 37%", "motion": "bends PO₄ groups"}, {"frequency_cm-1": 546, "symmetry": "A2", "relative_intensity": null, "raman_active": false, "kinetic_energy": "O 61%, P 38%", "motion": "bends PO₄ groups"}, {"frequency_cm-1": 553, "symmetry": "A1 (∥ c)", "relative_intensity": 0, "raman_active": true, "kinetic_energy": "O 49%, P 36%", "motion": "bends PO₄ groups"}, {"frequency_cm-1": 561, "symmetry": "E (⊥ c)", "relative_intensity": 0, "raman_active": true, "kinetic_energy": "O 54%, P 33%", "motion": "bends PO₄ groups"}, {"frequency_cm-1": 562, "symmetry": "A2", "relative_intensity": null, "raman_active": false, "kinetic_energy": "O 59%, P 39%", "motion": "bends PO₄ groups"}, {"frequency_cm-1": 566, "symmetry": "E (⊥ c)", "relative_intensity": 0, "raman_active": true, "kinetic_energy": "O 64%, P 27%", "motion": "bends PO₄ groups"}, {"frequency_cm-1": 582, "symmetry": "A1 (∥ c)", "relative_intensity": 2, "raman_active": true, "kinetic_energy": "O 57%, P 28%", "motion": "bends PO₄ groups"}, {"frequency_cm-1": 643, "symmetry": "A1 (∥ c)", "relative_intensity": 13, "raman_active": true, "kinetic_energy": "O 56%, P 40%", "motion": "bends PO₄ groups"}, {"frequency_cm-1": 669, "symmetry": "E (⊥ c)", "relative_intensity": 1, "raman_active": true, "kinetic_energy": "O 61%, P 30%", "motion": "bends PO₄ groups"}, {"frequency_cm-1": 683, "symmetry": "E (⊥ c)", "relative_intensity": 0, "raman_active": true, "kinetic_energy": "O 60%, P 29%", "motion": "bends PO₄ groups"}, {"frequency_cm-1": 709, "symmetry": "A2", "relative_intensity": null, "raman_active": false, "kinetic_energy": "O 66%, P 22%", "motion": "bends PO₄ groups"}, {"frequency_cm-1": 929, "symmetry": "E (⊥ c)", "relative_intensity": 100, "raman_active": true, "kinetic_energy": "O 59%, P 40%", "motion": "stretches P–O antisymmetrically"}, {"frequency_cm-1": 938, "symmetry": "E (⊥ c)", "relative_intensity": 0, "raman_active": true, "kinetic_energy": "O 66%, P 34%", "motion": "stretches P–O antisymmetrically"}, {"frequency_cm-1": 980, "symmetry": "A1 (∥ c)", "relative_intensity": 36, "raman_active": true, "kinetic_energy": "O 67%, P 33%", "motion": "stretches P–O antisymmetrically"}, {"frequency_cm-1": 995, "symmetry": "E (⊥ c)", "relative_intensity": 67, "raman_active": true, "kinetic_energy": "O 73%, P 27%", "motion": "stretches P–O antisymmetrically"}, {"frequency_cm-1": 1008, "symmetry": "E (⊥ c)", "relative_intensity": 2, "raman_active": true, "kinetic_energy": "O 63%, P 36%", "motion": "stretches P–O antisymmetrically"}, {"frequency_cm-1": 1015, "symmetry": "E (⊥ c)", "relative_intensity": 11, "raman_active": true, "kinetic_energy": "O 85%", "motion": "stretches P–O"}, {"frequency_cm-1": 1024, "symmetry": "E (⊥ c)", "relative_intensity": 23, "raman_active": true, "kinetic_energy": "O 82%, P 17%", "motion": "stretches P–O"}, {"frequency_cm-1": 1029, "symmetry": "A2", "relative_intensity": null, "raman_active": false, "kinetic_energy": "O 88%", "motion": "stretches P–O"}, {"frequency_cm-1": 1054, "symmetry": "A1 (∥ c)", "relative_intensity": 6, "raman_active": true, "kinetic_energy": "O 90%", "motion": "stretches P–O"}, {"frequency_cm-1": 1086, "symmetry": "A2", "relative_intensity": null, "raman_active": false, "kinetic_energy": "O 69%, P 30%", "motion": "stretches P–O antisymmetrically"}, {"frequency_cm-1": 1098, "symmetry": "A1 (∥ c)", "relative_intensity": 0, "raman_active": true, "kinetic_energy": "O 71%, P 29%", "motion": "stretches P–O antisymmetrically"}, {"frequency_cm-1": 1151, "symmetry": "E (⊥ c)", "relative_intensity": 14, "raman_active": true, "kinetic_energy": "O 71%, P 29%", "motion": "stretches P–O antisymmetrically"}, {"frequency_cm-1": 1157, "symmetry": "E (⊥ c)", "relative_intensity": 23, "raman_active": true, "kinetic_energy": "O 70%, P 29%", "motion": "stretches P–O antisymmetrically"}, {"frequency_cm-1": 1159, "symmetry": "A2", "relative_intensity": null, "raman_active": false, "kinetic_energy": "O 70%, P 30%", "motion": "stretches P–O antisymmetrically"}, {"frequency_cm-1": 1213, "symmetry": "A1 (∥ c)", "relative_intensity": 40, "raman_active": true, "kinetic_energy": "O 68%, P 32%", "motion": "stretches P–O antisymmetrically"}, {"frequency_cm-1": 1251, "symmetry": "A2", "relative_intensity": null, "raman_active": false, "kinetic_energy": "O 66%, P 34%", "motion": "stretches P–O antisymmetrically"}]}, "structure": {"cell": {"a": 8.514, "c": 20.47}, "sites": [["Mg", "6a", 0, 0, 0.0003], ["Cr", "6a", 0, 0, 0.1398], ["Ti", "6a", 0, 0, 0.3549], ["P", "18b", 0.0002, 0.294, 0.2477], ["O", "18b", 0.0056, 0.1928, 0.3095], ["O", "18b", 0.0202, 0.1832, 0.924], ["O", "18b", 0.142, 0.4681, 0.8538], ["O", "18b", 0.1667, 0.4849, 0.2411]], "relaxed_in": "r²SCAN+U (U = 1 eV on Cr and 1.4 eV on Ti)", "starting_structure": "a calculated one from the Materials Project"}, "ground_state": {"method": "r²SCAN+U", "program": "dft", "energy_above_hull_meV_per_atom": 4, "magnetic_order": "ferromagnetic", "kind_of_order_is_decided_in_this_method": false}, "notes_on_the_results": {"notes": ["The Born charges, as means over directions and each element's atoms, are 2.34 for Mg, 3.55 for Cr, 5.42 for Ti, 4.24 for P and −2.00 for O. A line's dipole needn't follow from the mean Born charges, since their principal values run from 3.45 to 5.04 for P and from −4.44 to −0.96 for O.", "The remaining notes are on the crystal's structure and ground state.", "The magnetic order is undecided, since the lowest states are too close to rank with confidence."]}, "run_times": {"this_property": ["r²SCAN+U finite-difference Γ-point phonons with their ground state (36 atoms, 50 k-points, spin-polarised): 32 min on 16 vCPUs (Intel Xeon).", "r²SCAN+U single point with Berry-phase polarisation, 37 runs (36 atoms, 4×4×4 k-mesh, spin-polarised): 35 s to 2.6 min each on 16 vCPUs (Intel Xeon), summing to 51 min.", "HSE06 single point (36 atoms, 16 k-points, spin-polarised): 86 s on 16 vCPUs (Intel Xeon).", "HSE06 DFPT permittivity and Born charges with their ground state (36 atoms, 16 k-points, further k-points of its own for the field's response, spin-polarised): 12 min on 32 vCPUs (Intel Xeon).", "Together these used 29 vCPU-hours."]}}